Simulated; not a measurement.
{"formula": "AgZnF3", "space_group": "R-3", "property": "band gap", "method": {"name": "HSE06, without phonons or spin–orbit coupling, but for the values that name the coupling", "program": "dft", "known_error": "In our tests on 80 compounds of Cu or Ag, HSE06 missed the measured gap by 0.35 eV on average, and was usually too narrow."}, "structure": {"cell": {"a": 5.384, "c": 16.433}, "sites": [["Ag", "6c", 0, 0, 0.1438], ["Zn", "6c", 0, 0, 0.3402], ["F", "18f", 0.01, 0.3873, 0.9305]], "relaxed_in": "r²SCAN", "starting_structure": "a calculated one from the Alexandria database"}, "values": {"band_gap_eV": 3.36, "gap_type": "direct", "valence_top_at": "Γ", "conduction_bottom_at": "Γ", "least_direct_gap_eV": 3.36, "band_gap_with_spin_orbit_eV": 3.29}, "ground_state": {"method": "r²SCAN", "program": "dft", "energy_above_hull_meV_per_atom": 27, "band_gap_eV": 1.82, "magnetic_order": "none"}, "notes_on_the_results": {"notes": ["The gap with spin–orbit coupling is HSE06's, less the 0.07 eV that the coupling takes from the gap in r²SCAN on this structure.", "The remaining notes are on the crystal's structure and ground state.", "The crystal lies 27 meV per atom above another structure of this formula, one built by analogy in space group R-3c."]}, "run_times": {"this_property": ["HSE06 single point with band energies (10 atoms, 81 k-points, bands at 3 k-points): 17 s on 16 vCPUs (AMD EPYC).", "r²SCAN+SOC single point with band energies (10 atoms, 81 k-points, with a search for the band edges over many further k-points): 9 s on 16 vCPUs (AMD EPYC).", "Together these used 6.9 vCPU-minutes.", "Of these, the runs added for a study of the band edges with spin–orbit coupling (methods run: r²SCAN+SOC) used 2.4 vCPU-minutes.", "A calculation may also rest on runs that weren't added for it."]}}